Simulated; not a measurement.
{"formula": "NaCl", "space_group": "Fm-3m", "property": "large polarons", "method": {"name": "r²SCAN, by Fröhlich's model and Feynman's solution of it, from the band masses, the Born charges and the vibrations at Γ", "program": "dft", "known_error": "In our tests on six simple semiconductors and halides, the electrons' coupling lay within 20% of the value that follows from measurements in five (listed by Devreese, arXiv:cond-mat/0004497) and was half of it in CuCl (whose measured phonon we took from memory), and holes, edges of d or f bands and compounds of Pb, Bi or Po weren't tested."}, "notes": ["Masses are in electron masses, at the polar phonons' energy from each band edge, and α is the Fröhlich coupling. The model leaves out short-range forces, which can trap a carrier whatever its α.", "The remaining notes are on the crystal's structure and ground state.", "The gap of a halide in r²SCAN is typically 25 to 35% too narrow, by our tests."], "caution": "Some of these results are doubtful; see the notes after them.", "structure": {"cell": {"a": 5.608}, "sites": [["Na", "4a", 0, 0, 0], ["Cl", "4b", 0.5, 0.5, 0.5]], "relaxed_in": "r²SCAN", "starting_structure": "a measured one from the Crystallography Open Database"}, "values": {"electron_frohlich_coupling": 3.03, "electron_polaron_binding_meV": 103, "electron_polaron_mass_m_e": 0.76, "hole_frohlich_coupling": 7.64, "hole_polaron_binding_meV": null, "hole_polaron_mass_m_e": null, "mean_longitudinal_polar_phonon_meV": 32}, "ground_state": {"method": "r²SCAN", "program": "dft", "energy_above_hull_meV_per_atom": 0, "magnetic_order": "none"}, "notes_on_the_results": {"notes": ["ε∞ is 2.41 and ε₀ is 5.50, and 1/ε∞ − 1/ε₀, as a mean over directions, is 0.232. The longitudinal polar modes that screen most lie at about 32 meV.", "Electrons, at Γ: the conductivity mass is 0.41, and α uses ⟨√m⟩² = 0.41. Summed over the polar modes, α is 3.03, and with a mean phonon of 32 meV the length √(ħ/2mω) is 17.0 Å. The polaron is bound by 103 meV, and its mass is 0.76.", "Holes, at Γ: the conductivity mass is 3.1, and α uses ⟨√m⟩² = 2.6, over 3 bands. Summed over the polar modes, α is 7.64, and with a mean phonon of 32 meV the length √(ħ/2mω) is 6.7 Å. The polaron is bound by 296 meV, and its mass is 93. The bands' mixing, which is left out, would make the polaron heavier. By direction and band, the masses run from about 0.55 to 7.4 or more, so one mass stands for them only roughly. The polaron's binding and mass count as no value, since so strongly coupled a carrier may well trap itself and hop, which a large polaron's model doesn't describe."]}, "run_times": {"this_property": ["r²SCAN DFPT Γ-point phonons, permittivity and Born charges with their ground state (2 atoms, 6×6×6 k-mesh, further k-points of its own for the field's response): 5 s on 4 vCPUs (AMD EPYC).", "r²SCAN single point with band energies (2 atoms, 6×6×6 k-mesh, bands at 49 k-points): 3 s on 4 vCPUs (AMD EPYC).", "Together these used 32 vCPU-seconds."]}}